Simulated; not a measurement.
{"formula": "SrGaSbO", "space_group": "P6_3mc", "property": "electronic permittivity and Born charges", "method": {"name": "HSE06 perturbation theory, with the ions held, on the structure from r²SCAN", "program": "dft", "known_error": "In our tests of HSE06 on 19 crystals without moments, the electronic permittivity was typically 2% from the measured one, and at worst 35% too low."}, "notes": ["The indices and the reflectance, at normal incidence, hold well below the gap and above the vibrations, and the polarisability is by Clausius and Mossotti's relation. A single permittivity is a mean over directions, and the single index and the reflectance follow from the mean electronic permittivity. The principal indices are listed lowest first, and the birefringence is their spread.", "Tensors have x along a and y in the plane of a and b, and a Born tensor is that of the atom at its site's listed position, with a row for each direction of the field.", "The structure's stability wasn't tested in HSE06.", "The values leave out spin–orbit coupling.", "The remaining notes are on the crystal's structure and ground state.", "The gap in r²SCAN is typically 20 to 30% too narrow, by our tests.", "With spin–orbit coupling a gap in r²SCAN is usually too narrow, so it needn't be nearer the real one than the gap without."], "caution": "Some of these results are doubtful; see the notes after them.", "values": {"electronic_permittivity": 7.72, "refractive_index": 2.78, "principal_refractive_indices": [2.232, 3.015, 3.015], "birefringence": 0.784, "reflectance_below_the_gap": 0.222, "electronic_polarisability_Å3_per_formula_unit": 15.7, "electronic_permittivity_tensor": [[9.09, 0, 0], [0, 9.09, 0], [0, 0, 4.98]], "born_charges_e": [{"site": "Sr", "mean": 2.59, "tensor": [[2.39, 0, 0], [0, 2.39, 0], [0, 0, 2.99]]}, {"site": "Ga", "mean": 2.33, "tensor": [[2.68, 0, 0], [0, 2.68, 0], [0, 0, 1.64]]}, {"site": "Sb", "mean": -2.25, "tensor": [[-2.73, 0, 0], [0, -2.73, 0], [0, 0, -1.28]]}, {"site": "O", "mean": -2.67, "tensor": [[-2.34, 0, 0], [0, -2.34, 0], [0, 0, -3.35]]}]}, "structure": {"cell": {"a": 4.216, "c": 12.336}, "sites": [["Sr", "2b", "1/3", "2/3", 0], ["Ga", "2a", 0, 0, 0.2012], ["Sb", "2b", "1/3", "2/3", 0.2857], ["O", "2a", 0, 0, 0.0501]], "relaxed_in": "r²SCAN", "starting_structure": "a guess, made by putting other elements into another crystal's structure, and relaxing or resizing it with learned potentials"}, "ground_state": {"method": "r²SCAN", "program": "dft", "energy_above_hull_meV_per_atom": 7, "magnetic_order": "none"}, "notes_on_the_results": {"notes": ["The DFT code puts the error of ε∞ from its k-points at 0.17, or 2.2% of its mean, which is within the 5% that we allow.", "Where the gap without exact exchange is narrow or closed, as it is here, HSE06's electronic permittivity can be far off.", "The remaining notes are on the crystal's structure and ground state.", "The crystal lies 7 meV per atom above another structure of this formula, one from our own calculations in space group R3m."]}, "run_times": {"this_property": ["HSE06 single point (8 atoms, 50 k-points): 13 s on 16 vCPUs (AMD EPYC).", "HSE06 DFPT permittivity and Born charges with their ground state (8 atoms, 50 k-points, 576-point k-mesh for the field's response in a reduced basis, 9-point k-mesh for the exact exchange in that response): 8.1 min on 32 vCPUs (AMD EPYC).", "Together these used 4.4 vCPU-hours."]}}